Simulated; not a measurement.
{"formula": "SrPdAuGa2", "space_group": "I-4m2", "property": "optical response and colour of a metal", "method": {"name": "r²SCAN", "program": "dft", "known_error": "In our tests on 21 metals, its reflectance near 633 nm missed the measured one by 4 percentage points in the median, but by 19 to 28 in copper, TiN and AuAl₂, and in an earlier test by 38 in VN."}, "notes": ["The spectrum is that of independent particles, without local fields or spin–orbit coupling. The free electrons' damping isn't calculated, but taken as 0.1 eV. The transitions between bands are smeared by 0.1 eV, and their lifetimes, which would smooth peaks and dips, are left out.", "A reflectance is a flat surface's at normal incidence, and the colour is that of its mirror reflection in daylight. They and ε are means over polarisations. The film is free-standing and has that mean ε, and the sunlight is AM1.5G. The sphere is far smaller than the wavelength, and a value for a range is a mean over photon energy.", "r²SCAN puts the filled d bands of Au too high, so any transitions from them begin too low, in a true metal by some tenths of an eV.", "The lowest plasmon is taken as the first energy at which ε₁ rises through zero with an ε₂ under 2, or under 5 if that zero is sharp. The strongest peak of energy loss can lie far higher. Over 8 eV ε₁ often grazes zero, so the plasmon can be many eV wide, and another zero could have counted. Its energy hasn't been tested against measurement."], "structure": {"cell": {"a": 4.559, "c": 10.028}, "sites": [["Sr", "2a", 0, 0, 0], ["Pd", "2c", 0, 0.5, 0.25], ["Au", "2d", 0, 0.5, 0.75], ["Ga", "4e", 0, 0, 0.3685]], "relaxed_in": "r²SCAN", "starting_structure": "a calculated one from the Alexandria database"}, "values": {"unscreened_plasma_energy_of_free_electrons_eV": 5.43, "least_unscreened_plasma_energy_over_polarisations_eV": 5.15, "polarisation_of_plasmon_and_onset": "none, as they are those of the mean ε", "lowest_plasmon_eV": 11.49, "interband_onset_eV": null, "reflectance_percent": {"450 nm": 55, "550 nm": 71, "633 nm": 72, "650 nm": 72}, "permittivity_at_633_nm": {"ε1": -12, "ε2": 13}, "interband_ε2": {"0.5 eV": 95, "0.75 eV": 33, "1 eV": 29, "1.25 eV": 27, "1.5 eV": 19, "2 eV": 12, "3 eV": 5.0, "5 eV": 5.4}, "plasmonic_quality_−ε1/ε2_at_633_nm": 0.97, "colour_CIELAB": {"L*": 87, "a*": -4, "b*": 13, "C*": 13}, "sunlight_absorbed_by_an_opaque_piece_percent": 29, "daylight_through_a_10_nm_film_percent": 39, "width_of_hyperbolic_range_eV": 0.0, "absorption_of_a_small_sphere_in_water_um2_per_um3": {"400 to 700 nm": 35, "700 to 1350 nm": 4.2}, "mean_interband_ε2_from_800_to_2500_nm": 35}, "ground_state": {"method": "r²SCAN", "program": "dft", "energy_above_hull_meV_per_atom": 41, "magnetic_order": "none"}, "notes_on_the_results": {"notes": ["The free electrons' plasma energy is 5.43 eV (5.6 across c and 5.2 along c). The mean ε₁ first rises through zero at 3.90 eV, but with an ε₂ of 4.9 that is too damped to count as a plasmon. With such a loss a zero counts only if its width is under a fifth of its energy, and this one's width is 3.66 eV. The lowest zero that is sharp, or has little loss, is the plasmon at 11.49 eV.", "Up to 8 eV, the mean ε₂ of the transitions between bands has a local peak of 106 at 0.4 eV. It is already over 1 at 0.3 eV, the lowest energy that is looked at, so no onset is given. A clear window, in which it stays under 1 just above the plasmon, is looked for only where the plasmon lies under 5 eV.", "At 633 nm, by axis, ε is −12 + 16i across c and −13 + 6.6i along c. Depending on the polarisation, it reflects 68% across c and 80% along c, a contrast of 12 points.", "Between 0.5 and 5 eV, a small sphere of it in water absorbs with its most prominent peak at 2.87 eV, where its cross-section for each volume is 69 μm² per μm³ and ε is −3.0 + 2.5i for the polarisation that absorbs most. The sphere's plasmon needs ε₁ near −3.5 and a small ε₂.", "From 5.10 eV to 6.10 eV, ε₁ is negative for one polarisation and positive for another, and that is the widest of several such stretches. But to count as hyperbolic it has to be larger in size than ε₂ in both, and no such range is 0.05 eV wide. Within that stretch it comes nearest at 5.52 eV, where ε is −0.60 + 5.4i across c and 1.5 + 5.8i along c.", "The remaining notes are on the crystal's structure and ground state.", "The crystal lies 41 meV per atom above another structure of this formula, one from OQMD in space group P4/nmm."]}, "run_times": {"this_property": ["r²SCAN single point with independent-particle optics (5 atoms, 600 k-points, 79 bands, k·p interpolation between the k-points): 93 s on 4 vCPUs (Intel Xeon)."]}}